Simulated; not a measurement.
{"formula": "CsCuUSe3", "space_group": "Cmcm", "property": "lattice thermal conductivity", "of": {"temperature_K": 600}, "method": {"name": "the phonons' Boltzmann equation with three-phonon, four-phonon and isotope scattering but none by spins, and wave-like tunnelling between branches, on forces from r²SCAN+rVV10", "program": "The DFT code, phono3py 4.13 and FourPhonon 1.3, with our own scripts for the force constants", "known_error": "Our test against measurement left out runs that failed such a check."}, "notes": ["The forces are those of the ferromagnetic state that was calculated, at 0 K. Heat that the spins carry is left out, and so is their scattering of phonons. That scattering would lower the lattice's part, above all where the spins are disordered. In our test at 300 K, MnF₂, MnO and MnTe, and NiO and Fe₂O₃ with a U, came out at 0.7 to 1.4 times their measured conductivities, but Cr₂O₃ at 3.4 times.", "An element's sites are numbered in the order in which the structure lists them.", "Wavevectors q are in the reciprocal axes of the conventional cell.", "The vibrations are calculated without spin–orbit coupling, which can shift them with such heavy atoms.", "The remaining notes are on the crystal's structure and ground state.", "A partly filled 5f shell has several states in r²SCAN, and a calculation can end in one that is up to 0.1 eV per atom above the lowest, with another gap and another ranking of the magnetic orders.", "The ground state's moments on uranium are the spins alone, without the orbital moments that spin–orbit coupling brings. The real moments on uranium, and their order, may be quite different, or they may vanish.", "r²SCAN puts the filled 5f levels of uranium too high and the empty ones too low, so the real gap may be much wider than r²SCAN's.", "With spin–orbit coupling a gap in r²SCAN+rVV10 is usually too narrow, so it needn't be nearer the real one than the gap without.", "r²SCAN+rVV10 can choose the wrong magnetic order, or give one to a crystal that really has none."], "caution": "Some of these results are doubtful; see the notes after them.", "structure": {"cell": {"a": 4.11, "b": 15.735, "c": 10.737}, "sites": [["Cs", "4c", 0, 0.259, 0.25], ["Cu", "4c", 0, 0.5358, 0.25], ["U", "4a", 0, 0, 0], ["Se", "4c", 0, 0.9456, 0.25], ["Se", "8f", 0, 0.3808, 0.5603]], "relaxed_in": "r²SCAN+rVV10", "starting_structure": "a measured one from the Crystallography Open Database"}, "values": {"conductivity_W_per_m_K": null}, "ground_state": {"method": "r²SCAN+rVV10", "program": "dft", "energy_above_hull_meV_per_atom": 0, "magnetic_order": "ferromagnetic", "kind_of_order_is_decided_in_this_method": false}, "notes_on_the_results": {"notes": ["The conductivity isn't settled, since the fitted force constants miss the harmonic forces by 5.9%, where the limit is 5%. That is a failure of the fit, which in a magnet or a metal can come of the electrons changing their state as the atoms move.", "In displacements as large as thermal motion's at 600 K the cubic forces are 34.1% of the harmonic ones, and we trust force constants of the lattice at rest only up to 30%. Its phonons' widths are on average 5.5% of their frequencies. The solution itself came to 0.94 W/(m K), as a mean over directions. That and the figures below may be far off, and count as no values. In our tests, crystals that were too anharmonic mostly came out at 0.4 to 0.9 times their measured conductivities, but CuI at 4 times. The force constants were fitted to the forces in 118 randomly displaced supercells, with Born charges found by perturbation theory with PBEsol+U, on the crystal as relaxed in that, with a U of 4 eV on uranium.", "By direction, the solution came to 1.35 W/(m K) along a, 0.41 along b and 1.05 along c.", "The heat capacity is 1.42 MJ/(m³ K). In displacements as large as classical thermal motion's, the cubic forces are 34% of the harmonic ones. The strongest bonds set that figure, which says little of a loosely held atom. Over all the modes, most of which carry little heat, the phonons' widths are on average 5.5% of their frequencies, and would be 3.2% without four-phonon scattering. Four-phonon collisions make 14% of the scattering of those that carry the heat.", "Half of the heat is carried by phonons below 36 cm⁻¹, and nine tenths below 87, in a spectrum that reaches 216. Half is carried by free paths of over 10 nm, in modes that hold 1.9% of the heat capacity. Half is carried by phonons that are faster than 1.5 km/s, and half by those that live longer than 6.5 ps. These medians follow whichever modes still carry the heat, so more scattering can raise them. Those figures are of the mean over directions. In the worst one, half of the heat is carried by modes that hold 0.42% of the heat capacity, and the carriers' velocities have a median component that way of 0.91 km/s, and their lifetimes a median of 8.5 ps. In the best, those are 1.5%, 1.2 km/s and 6.3 ps.", "By frequency, in steps of 20 cm⁻¹ from zero, the shares of the heat are 17, 40, 22, 9, 4, 2 and 2%, with 4% above 140. By branch, counted from the lowest at each wavevector, the first 6 carry 17, 20, 24, 8, 8 and 1%, and the other 30 together 21%.", "These are the 8 modes with the largest shares of the heat on this mesh of 750 wavevectors, each with its number of equivalent wavevectors, its frequency, speed and lifetime, and their joint share: branch 3 at q = (1/15, 0, 0), ×2, 17 cm⁻¹, 3.2 km/s, 40 ps, 3.0%; branch 2 at q = (1/15, 0, 1/5), ×4, 19 cm⁻¹, 2.4 km/s, 34 ps, 2.5%; branch 3 at q = (0, 0, 1/5), ×2, 24 cm⁻¹, 3.5 km/s, 23 ps, 2.4%; branch 3 at q = (0, 1/5, 1/5), ×4, 25 cm⁻¹, 3.3 km/s, 12 ps, 1.8%; branch 2 at q = (1/15, 1/5, 1/5), ×8, 21 cm⁻¹, 2.2 km/s, 16 ps, 1.7%; branch 3 at q = (1/15, 1/5, 1/5), ×8, 28 cm⁻¹, 3.0 km/s, 8.5 ps, 1.7%; branch 3 at q = (1/15, 0, 1/5), ×4, 26 cm⁻¹, 3.2 km/s, 12 ps, 1.6%; branch 3 at q = (0, 1/5, 0), ×2, 11 cm⁻¹, 2.5 km/s, 43 ps, 1.3%. The modes nearest Γ also stand for the longer waves that the mesh misses, so their shares, and those of the lowest frequencies, depend on the mesh.", "It would be 17% higher without four-phonon scattering, the same with one isotope of each element, and 2% lower by relaxation times, which treat every collision as resisting the flow. Tunnelling between modes gives 11% of it, or 0.10 W/(m K), which is left out of the shares of the heat above. Our own correction for the longest sound waves, which phono3py's mesh samples poorly, gives 9% of the conductivity. In grains of 100 nm, whose walls scatter every phonon, it is 0.80 W/(m K), or 85% as much. That includes 0.10 W/(m K) of tunnelling, which was calculated again with the walls' scattering added to the modes' widths. Of the heat in those grains, tunnelling aside, half is carried below 40 cm⁻¹ and nine tenths below 99, and the lowest three branches carry 56%. With tunnelling, the conductivity within such a grain is 1.15 W/(m K) along a, 0.34 along b and 0.90 along c. Tunnelling isn't calculated again for the mean values without four-phonon scattering and with one isotope of each element, but is held at 0.10 W/(m K).", "By the fitted force constants, the lowest optical mode at Γ is 40 cm⁻¹, with 42% of its kinetic energy on U, 32% on Cs and 25% on Se (18% on Se2); and the lowest mode of the waves that double the cell, at q = (0, 0, 1/2), is 23 cm⁻¹, moving the atoms mostly along b, with 36% of its kinetic energy on Se (24% on Se2 and 12% on Se1), 34% on U and 21% on Cs. Under 40 cm⁻¹ the fit can be off by tens of cm⁻¹, and can hide a weak instability. A mode can be low because its atoms are heavy, so these shares needn't show which atom is held most loosely.", "At 600 K its phonons are strongly damped. Heat then also shifts their frequencies, which is left out, and can change the value by a third or more.", "Its stability wasn't tested further by a spectrum from frozen waves.", "The remaining notes are on the crystal's structure and ground state.", "The magnetic order is undecided, since the lowest states are too close to rank with confidence."]}, "run_times": {"this_property": ["Drawing of randomly displaced supercells: 2 s on 4 vCPUs (AMD EPYC).", "r²SCAN+rVV10 single point, 122 runs (spin-polarised): from 3.4 min (36 atoms, 3×3×3 k-mesh) to 33 min (60 atoms, 54 k-points) on 16 vCPUs (AMD EPYC), summing to 29 h.", "PBEsol+U single point, 5 runs (12 atoms, spin-polarised): from 17 s (20 k-points, light settings) to 2.5 min (48 k-points) on 4 vCPUs (AMD EPYC), summing to 6.0 min.", "PBEsol+U single point (12 atoms, 48 k-points, spin-polarised): 1.7 min on 16 vCPUs (AMD EPYC).", "PBEsol+U search for the lowest filling of the orbitals, 2 runs (12 atoms, 10 k-points, spin-polarised, light settings): 16 s to 5.4 min each on 4 vCPUs (AMD EPYC).", "PBEsol+U relaxation (12 atoms, 48 k-points, spin-polarised, 7 steps): 2.4 min on 16 vCPUs (Intel Xeon).", "PBEsol+U single point with band energies (12 atoms, 120 k-points, bands at 50 k-points, spin-polarised): 28 s on 16 vCPUs (AMD EPYC).", "PBEsol+U single point with band energies (12 atoms, 120 k-points, bands at 15 k-points, spin-polarised): 73 s on 4 vCPUs (AMD EPYC).", "PBEsol+U DFPT permittivity and Born charges with their ground state (12 atoms, 81 k-points, 576-point k-mesh for the field's response in a reduced basis, spin-polarised): 7.7 min on 32 vCPUs (AMD EPYC).", "phono3py and FourPhonon, phonon Boltzmann transport with three-phonon scattering and randomly sampled four-phonon processes, after a fit of force constants to given forces (12 atoms, 750 three-phonon q-points): 4.5 min on 16 vCPUs (AMD EPYC).", "Together these used 467 vCPU-hours."]}}